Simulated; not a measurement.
{"subject": "Diffusion of one Mo adatom on Cu(111) with Ir in a quarter of its top layer", "series": ["Adatoms on Cu(111) with Ir in a quarter of its top layer, in which the adatom changes", "Mo adatoms on Cu(111), with a solute in a quarter of its top layer, in which the solute changes"], "substrate": "The cell has Cu₆₀Ir₄ and one adatom, in 10.07 × 10.07 Å at 60°, and is 21.7 Å high. It was cut from the fcc crystal (a = 3.561 Å in r²SCAN+rVV10), with close-packed rows along x, and its lowest 32 atoms are held. The added element's arrangement is a chosen model, p(2×2), and wasn't compared with others, such as mixed, clustered or misfitted ones. The clean slab was relaxed in each semilocal method, also from one random shake, which found nothing lower by over 0.02 eV. No other reconstruction was tried, whatever the real face does.", "method": {"r²SCAN+rVV10": "Plane-wave PAW in the DFT code, with a cutoff of 570 eV (the middle of a smooth one), 3 × 3 k-points centred on Γ, Gaussian smearing of 0.15 eV extrapolated to zero, and a dipole correction. Spin is collinear, with a free moment. Each site and saddle is converged to 0.03 eV/Å on DFT's own forces, and each saddle's DFT curvature along its path is negative or nearly zero, unless a doubt says otherwise. Forces had an SCF tolerance of 1e-6 eV an atom, which is looser than the default. Each energy had the default, and the program's search for lower electronic states.", "PBEsol": "Converged in the same way at its own lattice constant (+0.1%), with a cutoff of 420 eV. Its points began at r²SCAN+rVV10's, and it had no search of its own for other sites or paths.", "RPBE": "Converged in the same way at its own lattice constant (+3.2%), with a cutoff of 420 eV. Its points began at r²SCAN+rVV10's, and it had no search of its own for other sites or paths.", "search": "The learned potential PET-MAD-S v1.6.0 and then PET-OMat-S v1.0.0, corrected to this case's 44 r²SCAN+rVV10 points, proposed the structures. From 10 unlike places it found 2 sites and traced 3 paths between sites, and 6 exchanges with one surface atom, of which DFT followed the lowest if it came within about 0.6 eV of the hops. Every energy here is DFT's, but which sites a saddle joins, and the stability of each point in other directions, rest on that corrected potential.", "left_out": "The energies have no zero-point or thermal part, and no spin–orbit coupling. The cell is neutral, and the surface has no defects but those named."}, "known_errors": ["No measurement on a strained, capped, alloyed or partly covered metal was compared. Against 87 measured barriers on flat faces, mostly of metals, r²SCAN+rVV10's median error is 26% (0.08 eV), more often too high than too low, which misses our mark of 20%. Between cases that share an adatom or a substrate and differ by over 0.1 eV, it has the right order in 169 of 186 pairs, with a mean error of 47% of the mean difference. The measurements have errors too, and those of different laboratories sometimes differ severalfold. On the 67 that all three have, the median errors are 25% in r²SCAN+rVV10, 26% in PBEsol and 19% in RPBE.", "Against 26 measured adsorption energies of metal atoms, nearly all on metals, r²SCAN+rVV10's median error is 26% (0.53 eV; always guessing the measured median gives 15%), and it binds too strongly in 21. That misses our mark of 10%.", "A harder search from other starts, begun on another potential, was made for 24 random cases of this sort. It changed none of 31 barriers by over 0.03 eV, and 2 more had a value in only one of the searches. Rearranged structures are only met by chance, and it met one over 0.1 eV below the usual search's lowest in 1 of those cases. In one its lowest site was 1.6 eV (20%) higher.", "In 15 random cases on flat metals, two more layers with a finer k-mesh and more vacuum changed barriers by a mean of 0.01 eV (2% of their mean size) and at most 0.03 eV, and adsorption energies by a mean of 0.04 eV (1% or less of their mean size) and at most 0.14 eV. In 1 case the larger cell gave no barrier. In one more the two cells' lowest sites were unlike structures, 2.8 eV apart.", "In 11 random cases on flat metals, a wider cell changed barriers by a mean of 0.01 eV (3% of their mean size) and at most 0.07 eV, and adsorption energies by a mean of 0.04 eV (1% of their mean size) and at most 0.11 eV. In one more the two cells' lowest sites were unlike structures, 1.1 eV apart."], "meanings": "An adsorption energy is from the clean slab and the free atom, and is negative where the atom binds. A barrier for hopping is the highest saddle on the lowest route that was found from the adatom's lowest site to a copy of it, less that site's energy. A structure counts as rearranged, and not as a site, if an atom of the slab has left its place, or if the adatom lies over 2 Å below where it would touch the slab from above (by covalent radii). In an exchange the adatom takes a surface atom's place, and that atom becomes the adatom. Its barrier also counts from the lowest site.", "doubts": ["Some of these results are doubtful; see the notes after them."], "energies_eV": {"barrier for hopping, in the easiest direction": {"r²SCAN+rVV10": 0.656, "PBEsol": 0.569, "RPBE": 0.749}, "barrier for exchange with a surface atom": {"r²SCAN+rVV10": 1.114, "PBEsol": 1.0, "RPBE": 0.836}, "adsorption energy": {"r²SCAN+rVV10": -3.383, "PBEsol": -4.114, "RPBE": -3.095}, "energy after an exchange, from the adatom's lowest site": {"r²SCAN+rVV10": -1.23}, "adsorption energy in the rearranged structure": {"r²SCAN+rVV10": -3.451}}, "agreement_between_methods": ["The barrier for hopping spans 0.180 eV among these 3 methods, or 27% of their mean size.", "The adsorption energy spans 1.019 eV among these 3 methods, or 29% of their mean size.", "Of the easiest hop and exchange, the easiest hop is lower in r²SCAN+rVV10, PBEsol and RPBE.", "They agree on the sign of each energy that more than one of them gives."], "routes_in_r²SCAN+rVV10": {"barrier for hopping, in the easiest direction": "Routes of this height span the whole plane. On the corrected potential one of them has 3 moves, of 1.2, 3.0 and 1.2 Å, and advances by (2.5, -4.4) Å.", "barrier for exchange with a surface atom": "On the corrected potential the Cu atom that is pushed out ends 3.3 Å from where the adatom was."}, "sites_and_saddles_in_r²SCAN+rVV10": {"lowest site": {"place": "0.3 Å from an hcp hollow (above an atom of the second layer)", "nearest_neighbours_A": "1 Ir at 2.31, 1 Cu at 2.57, 1 Cu at 2.60", "height_over_the_clean_slab's_outermost_atom_A": 1.94, "most_displaced_atom_of_the_slab": "Ir, by 0.09 Å", "adatom's_Bader_charge_e": 0.56, "adatom's_Hirshfeld_moment_muB": 3.12, "cell's_moment_muB": 3.2, "change_in_the_work_function_eV": -1.02, "atoms_around_the_adatom_A": "Mo 0.00 0.00 0.00; Ir -1.07 0.56 -1.97; Cu 1.54 0.56 -1.99; Cu 0.24 -1.68 -1.97; Cu 0.22 2.74 -1.93; Cu -2.31 -1.64 -1.94; Cu 2.73 -1.63 -1.89; Cu -2.29 2.74 -1.95; Cu 0.22 -0.18 -4.08; Cu -3.57 0.54 -1.95"}, "saddle of the hop": {"energy_over_the_lowest_site_eV": 0.656, "place": "0.4 Å from the site atop an atom", "nearest_neighbours_A": "1 Cu at 2.31, 2 Cu at 2.76", "height_over_the_clean_slab's_outermost_atom_A": 1.68, "most_displaced_atom_of_the_slab": "Cu, by 0.59 Å", "adatom's_Bader_charge_e": 0.61, "adatom's_Hirshfeld_moment_muB": 3.38, "cell's_moment_muB": 2.94, "change_in_the_work_function_eV": -0.72, "adatom's_rough_share_of_the_motion_along_the_path": 0.85, "atoms_around_the_adatom_A": "Mo 0.00 0.00 0.00; Cu -0.47 -0.27 -2.25; Cu 1.00 1.99 -1.63; Cu 2.23 -0.13 -1.63; Ir -1.50 1.90 -1.60; Ir 0.90 -2.25 -1.60; Cu -2.87 -0.21 -1.62; Cu -1.62 -2.38 -1.62; Cu -0.32 1.34 -3.88; Cu 1.00 -0.95 -3.89"}, "saddle of the exchange": {"energy_over_the_lowest_site_eV": 1.114, "nearest_neighbours_A": "1 Ir at 2.27, 1 Cu at 2.40, 1 Cu at 2.46", "height_over_the_clean_slab's_outermost_atom_A": 1.64, "most_displaced_atom_of_the_slab": "Cu, by 1.85 Å, with its neighbours 1 Cu at 2.33, 1 Ir at 2.39, 1 Mo at 2.40 Å", "adatom's_Bader_charge_e": 0.64, "adatom's_Hirshfeld_moment_muB": 2.25, "cell's_moment_muB": 2.24, "change_in_the_work_function_eV": -0.67, "adatom's_rough_share_of_the_motion_along_the_path": 0.34, "atoms_around_the_adatom_A": "Mo 0.00 0.00 0.00; Ir 1.16 0.89 -1.74; Cu 0.00 -2.39 -0.15; Cu -1.44 0.92 -1.77; Cu 2.27 -1.38 -1.50; Cu -2.48 -1.29 -1.52; Cu -0.10 3.08 -1.66; Cu -0.12 0.11 -3.79; Cu 3.66 0.81 -1.66; Ir -1.36 -3.52 -1.76; Cu 1.17 -3.63 -1.73"}, "end of the exchange": {"energy_over_the_lowest_site_eV": -1.23, "nearest_neighbours_A": "1 Ir at 2.42, 1 Ir at 2.52, 1 Cu at 2.56, 1 Cu at 2.58, 1 Cu at 2.60, 1 Cu at 2.61, 2 Cu at 2.63, 2 Cu at 2.64", "height_over_the_clean_slab's_outermost_atom_A": 0.05, "most_displaced_atom_of_the_slab": "Cu, by 2.62 Å, with its neighbours 1 Cu at 2.41, 1 Ir at 2.42, 1 Mo at 2.61 Å", "place": "in the place of the atom that it pushed out", "adatom's_Bader_charge_e": 0.79, "adatom's_Hirshfeld_moment_muB": 0.76, "cell's_moment_muB": 0.85, "change_in_the_work_function_eV": -0.51, "atoms_around_the_adatom_A": "Mo 0.00 0.00 0.00; Ir 1.22 2.08 -0.09; Ir -1.26 -2.18 -0.10; Cu -1.33 2.19 0.00; Cu -2.58 0.00 0.01; Cu 2.60 -0.07 -0.03; Cu 0.03 -1.78 1.90; Cu 1.34 -2.26 -0.06; Cu 0.00 1.42 -2.22; Cu 1.29 -0.77 -2.17; Cu -1.24 -0.75 -2.20; Cu -2.49 1.41 -2.17; Cu 2.55 1.40 -2.17; Cu 0.03 -2.96 -2.18"}, "other site 1": {"energy_over_the_lowest_site_eV": 0.001, "place": "0.3 Å from an fcc hollow (above no atom of the second layer)", "nearest_neighbours_A": "1 Ir at 2.31, 2 Cu at 2.59", "height_over_the_clean_slab's_outermost_atom_A": 1.94, "most_displaced_atom_of_the_slab": "Ir, by 0.09 Å", "adatom's_Bader_charge_e": 0.56, "adatom's_Hirshfeld_moment_muB": 3.13, "cell's_moment_muB": 3.3, "change_in_the_work_function_eV": -1.02, "atoms_around_the_adatom_A": "Mo 0.00 0.00 0.00; Ir 1.04 -0.61 -1.97; Cu -0.25 1.64 -1.99; Cu -1.55 -0.61 -1.99; Cu 2.28 1.60 -1.93; Cu -0.25 -2.78 -1.93; Cu -2.76 1.59 -1.91; Cu 3.54 -0.60 -1.96; Cu 2.29 -2.78 -1.96"}, "rearranged structure": {"energy_over_the_lowest_site_eV": -0.068, "nearest_neighbours_A": "1 Cu at 2.42, 2 Ir at 2.46, 2 Cu at 2.61", "height_over_the_clean_slab's_outermost_atom_A": 1.06, "most_displaced_atom_of_the_slab": "Cu, by 1.66 Å, with its neighbours 1 Cu at 2.27, 2 Cu at 2.28, 2 Cu at 2.35, 1 Mo at 2.42, 1 Ir at 2.64, 2 Ir at 2.73 Å", "adatom's_Bader_charge_e": 0.76, "adatom's_Hirshfeld_moment_muB": 1.62, "cell's_moment_muB": 1.72, "change_in_the_work_function_eV": -0.45, "atoms_around_the_adatom_A": "Mo 0.00 0.00 0.00; Cu 1.61 0.93 -1.55; Ir -0.84 2.04 -1.09; Ir 1.35 -1.75 -1.09; Cu -2.41 0.05 -1.01; Cu -1.16 -2.11 -1.01; Cu 1.50 2.59 0.00; Cu 3.00 0.01 0.00; Cu -1.00 -0.58 -3.06; Cu 1.48 -0.62 -3.31; Cu 0.20 1.60 -3.31"}}, "clean_surface": {"work_function_eV": {"r²SCAN+rVV10": 5.21, "PBEsol": 5.24, "RPBE": 4.9}, "top_layer's_d_band_centre_from_the_Fermi_level_eV": {"r²SCAN+rVV10": {"Cu": -2.46, "Ir": -1.74}}}, "free_atom": {"moment_muB": {"r²SCAN+rVV10": 6.0, "PBEsol": 6.0, "RPBE": 6.0}}, "notes_on_the_results": {"doubts": ["r²SCAN+rVV10 converged on a lower saddle than the one given, which the search's last paths don't include, so it may have missed a lower route.", "The search met a structure in which the atom has gone beneath the surface, or displaced or reacted with its atoms, and which is 0.07 eV lower in r²SCAN+rVV10. So any barriers are those of a metastable adatom, and the barrier to that structure, which wasn't calculated, may be lower.", "In r²SCAN+rVV10 a path between sites that is lower than the hop leads down into a rearranged structure, on the corrected potential. It wasn't counted as a hop, so the atom may well sink or react before it hops, and no rates are given."]}, "run_times": ["r²SCAN+rVV10 relaxation of a bulk metal in the DFT code (1 atoms): 8 s on 8 vCPUs (AMD EPYC).", "r²SCAN+rVV10 relaxation of a clean slab (64 atoms): 462 s on 16 vCPUs (AMD EPYC).", "search for sites and paths on the learned potential PET-MAD-S v1.6.0 (65 atoms): 444 s on 8 vCPUs (Intel Xeon).", "r²SCAN+rVV10 single points that steer the search in the DFT code, 11 runs (65 atoms): 110 to 443 s each on 16 vCPUs (AMD EPYC, AMD EPYC 9755, Intel Xeon, Intel Xeon 6975P-C).", "search for sites and paths on the learned potential PET-OMat-S v1.0.0, corrected to the DFT points so far, 6 runs (65 atoms): 136 to 385 s each on 8 vCPUs (AMD EPYC, Intel Xeon).", "r²SCAN+rVV10 points that settle a minimum, and its search for lower states, in the DFT code, 4 runs (65 atoms): 367 to 1,412 s each on 16 vCPUs (AMD EPYC, AMD EPYC 9755, Intel Xeon).", "r²SCAN+rVV10 points that settle a saddle, and its search for lower states, in the DFT code, 5 runs (65 atoms): 724 to 3,132 s each on 16 vCPUs (AMD EPYC, Intel Xeon, Intel Xeon 6975P-C).", "r²SCAN+rVV10 single point of a clean slab, with the search for lower states, in the DFT code (64 atoms): 494 s on 16 vCPUs (AMD EPYC).", "r²SCAN+rVV10 states of a free atom in the DFT code (1 atoms): 34 s on 8 vCPUs (AMD EPYC).", "r²SCAN+rVV10 single points for the adatom's vibrations in the DFT code, 2 runs (65 atoms): 836 to 980 s each on 16 vCPUs (Intel Xeon 6975P-C).", "PBEsol relaxation of a bulk metal in the DFT code (1 atoms): 7 s on 8 vCPUs (AMD EPYC).", "PBEsol relaxation of a clean slab, 2 runs (64 atoms): 34 to 164 s each on 16 vCPUs (AMD EPYC).", "PBEsol single point of a clean slab, with the search for lower states, in the DFT code (64 atoms): 158 s on 16 vCPUs (AMD EPYC).", "PBEsol states of a free atom in the DFT code (1 atoms): 10 s on 8 vCPUs (AMD EPYC).", "PBEsol points that settle a saddle, and its search for lower states, in the DFT code, 2 runs (65 atoms): 352 to 405 s each on 16 vCPUs (AMD EPYC).", "PBEsol points that settle a minimum, and its search for lower states, in the DFT code, 2 runs (65 atoms): 353 to 428 s each on 16 vCPUs (Intel Xeon).", "RPBE relaxation of a bulk metal in the DFT code (1 atoms): 6 s on 8 vCPUs (AMD EPYC).", "RPBE relaxation of a clean slab, 2 runs (64 atoms): 25 to 232 s each on 16 vCPUs (AMD EPYC, Intel Xeon).", "RPBE single point of a clean slab, with the search for lower states, in the DFT code (64 atoms): 198 s on 16 vCPUs (AMD EPYC).", "RPBE states of a free atom in the DFT code (1 atoms): 9 s on 8 vCPUs (AMD EPYC).", "RPBE points that settle a saddle, and its search for lower states, in the DFT code, 2 runs (65 atoms): 341 to 447 s each on 16 vCPUs (AMD EPYC, Intel Xeon).", "RPBE points that settle a minimum, and its search for lower states, in the DFT code, 2 runs (65 atoms): 244 to 289 s each on 16 vCPUs (AMD EPYC)."]}